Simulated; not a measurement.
{"material": "amorphous SiO₂/largely crystalline HfO₂ with an oxide layer of 75% Be and 25% In", "family": "dipole layers between amorphous silica and largely crystalline hafnia", "design": {"dopant": "In", "codopant": "Be", "share": 75}, "added_cations_1e14_per_cm2": {"Be": 5.44, "In": 1.81}, "method": "Learned potentials made this structure. NEP89 quenched the two films, and PET-MAD relaxed them, and then, with every mass set to 25 u, melted the middle of the stack at 5000 K, held it at 3200 K for 4.5 ps, cooled it to 1400 K in 9 ps and then to 100 K, and relaxed it. r²SCAN at 500 eV (PAW, Γ point, dipole correction) then relaxed it for up to 12 steps, towards 0.12 eV/Å. Atoms tagged 0 stayed where the potentials put them, and those tagged 2 moved as one body. The undoped stacks' and crystalline oxides' values were calculated beforehand in the DFT code, with the same PAW files. A threshold shift is the vacuum step of a blank, which is the same stack with a layer of HfO₂, less this stack's.", "check_against_measurements": "This method missed its check: for six elements, differences between mean shifts were 0.32 V off, where 0.25 was allowed and predicting no change gives 0.44. That supports a large change's direction, and not its size. The other quantities are unchecked. No measured shift was compared for Be. No measured shift was compared for In.", "limits": "There is no silicon channel, gate metal or fixed charge, and the layer was put at the interface by hand. The potentials have no explicit long-range electrostatics. PET-MAD's energies favour large dipoles more than r²SCAN's do, so it probably exaggerates differences between layers. The slab's free faces can set its gap. The melt's height is fixed by an assumed volume for each oxide, which the added thickness mostly repeats.", "note": "This is one small glass. Its step scatters from glass to glass by 0.6 to 1.2 V, depending on the layer, so only the mean of many is a prediction. A state's shares are as the DFT code divides it among the atoms, and another division would give other shares.", "zero_of_the_shifts": "The blank only adds HfO₂ to HfO₂, which should shift nothing, yet its vacuum step lies 0.26 ± 0.05 V from that of the stack with no layer, for an unknown cause. So the zero of these shifts is unsure by about that much, and those from the blank were mostly more negative than the measured ones.", "threshold_shift_of_all_cells_V": {"mean": 0.143, "standard_error": 0.076, "cells": 128, "mean_from_the_stack_with_no_layer": 0.407}, "r2SCAN": {"vacuum_step_hafnia_less_silica_eV": -2.106, "slab_gap_eV": 3.567, "highest_filled_state_shares": {"O": 0.96, "Si": 0.02, "Hf": 0.01, "Be": 0.0, "In": 0.01}, "lowest_empty_state_shares": {"O": 0.53, "Si": 0.02, "Hf": 0.12, "Be": 0.01, "In": 0.32}, "threshold_shift_V": 0.815, "largest_force_left_eV_per_angstrom": 0.088, "dopants": {"Be": {"effective_coordination_number": 3.13, "oxygen_bond_angstrom": 1.57, "share_of_its_oxygens_on_Si": 0.56, "share_of_its_oxygens_on_Hf": 0.56}, "In": {"effective_coordination_number": 4.82, "oxygen_bond_angstrom": 2.193, "share_of_its_oxygens_on_Si": 0.25, "share_of_its_oxygens_on_Hf": 0.75}}, "Si_O_Si_bridges": 41, "oxygens_on_one_Si": 14, "O_O_bonds": 0}, "structure_from_the_learned_potentials": {"cell_angstrom": [10.5, 10.5, 28.0], "elements": "O Si O Si O O O Si Si Si Si O O O O O O O Si O O O O O O O O Si Si O O O Si Si Si Si O O O O O Si O Si Si O O Si O O O Si Si Si O O Si O O O O O O O O O O Si Si O O Si O O O Hf Hf O O O O Hf Hf O O Hf O O O Hf Hf O Hf O O O O O O Hf Hf Hf O Hf Hf O O O O O O O O O Hf Hf Hf O O O O Hf Hf O O O Hf O O Hf O Hf Hf O Hf O O O O Hf O O O O O Be Be O O In O Be O Be O Be In Be O O O", "tags": "00011100100010000111001100100010110000110000111000011111110011111011111012211122112222122111112111222211121111111112222122222211112121212212222211111111111111111", "positions_angstrom": [[5.39, 8.342, 5.809], [2.246, 3.444, 5.893], [2.34, 6.485, 7.877], [3.739, 7.793, 10.914], [8.932, 5.459, 10.443], [1.933, 9.783, 13.974], [1.194, 2.421, 5.175], [0.856, 8.887, 6.391], [7.761, 4.447, 10.028], [4.861, 2.137, 6.507], [2.404, 6.354, 6.248], [0.125, 1.775, 7.5], [9.722, 9.29, 10.279], [1.341, 10.381, 5.954], [5.27, 7.155, 8.125], [6.27, 3.005, 6.519], [5.158, 4.375, 8.368], [3.843, 3.695, 10.575], [2.634, 9.986, 12.543], [7.639, 9.757, 14.763], [3.773, 2.955, 5.6], [7.704, 4.504, 8.403], [9.523, 9.259, 12.865], [2.653, 4.386, 12.932], [3.962, 6.274, 5.879], [1.108, 8.76, 7.989], [2.609, 8.214, 9.864], [6.443, 4.4, 7.372], [5.823, 9.786, 6.423], [7.312, 9.922, 5.834], [7.554, 0.239, 10.285], [1.628, 7.661, 5.653], [8.878, 8.867, 14.288], [3.783, 4.778, 11.81], [0.986, 2.712, 8.48], [5.941, 8.342, 8.98], [6.418, 5.698, 6.38], [5.719, 9.681, 8.051], [1.378, 10.171, 11.482], [1.531, 0.021, 16.569], [4.353, 1.982, 8.059], [0.433, 1.247, 5.997], [5.031, 0.62, 5.949], [8.786, 10.09, 6.386], [10.18, 10.057, 11.627], [5.189, 8.298, 10.407], [3.435, 8.599, 12.282], [1.553, 7.498, 8.89], [9.752, 8.802, 6.124], [9.444, 0.815, 5.535], [1.853, 4.984, 5.558], [1.04, 4.529, 13.101], [10.47, 5.137, 10.166], [7.183, 1.727, 10.761], [10.036, 1.144, 11.546], [3.617, 0.746, 12.542], [6.879, 2.615, 13.614], [5.804, 2.18, 10.068], [0.121, 3.906, 9.128], [8.699, 10.322, 8.002], [7.534, 8.291, 9.252], [6.474, 4.921, 10.856], [8.533, 7.286, 14.582], [0.537, 6.574, 9.693], [1.578, 1.88, 9.713], [2.088, 3.343, 7.492], [0.587, 4.703, 11.582], [8.392, 9.663, 9.429], [4.708, 3.073, 9.288], [8.208, 2.917, 10.401], [7.02, 1.602, 12.373], [5.295, 6.881, 6.523], [5.762, 0.474, 19.147], [7.835, 0.477, 22.821], [7.507, 9.227, 21.007], [5.004, 5.69, 18.688], [7.515, 0.554, 16.329], [0.939, 7.338, 19.122], [10.276, 0.482, 22.77], [4.978, 9.233, 20.811], [5.195, 7.354, 15.36], [2.397, 3.914, 17.405], [1.145, 3.977, 21.296], [2.584, 3.976, 22.822], [5.026, 7.482, 22.769], [8.981, 5.727, 22.396], [10.142, 8.882, 15.368], [7.835, 3.977, 22.825], [2.258, 2.227, 21.008], [10.121, 2.392, 18.736], [5.265, 9.019, 18.697], [8.886, 4.25, 16.03], [7.47, 3.764, 17.367], [3.898, 7.36, 19.144], [2.585, 0.476, 22.822], [5.917, 2.197, 16.856], [6.714, 9.349, 17.196], [7.786, 2.084, 14.878], [7.507, 2.228, 21.009], [3.73, 5.726, 22.397], [3.73, 9.225, 22.396], [6.395, 3.978, 21.297], [0.968, 5.627, 17.091], [10.131, 5.778, 18.663], [3.013, 9.623, 15.609], [2.257, 9.227, 21.008], [3.723, 4.03, 18.918], [6.362, 7.338, 19.077], [4.132, 0.75, 15.248], [0.932, 4.014, 19.133], [7.314, 4.118, 13.34], [6.21, 3.875, 19.101], [0.648, 2.738, 16.914], [3.762, 3.597, 15.857], [4.841, 2.246, 18.723], [1.144, 0.477, 21.297], [8.981, 2.228, 22.398], [10.276, 3.982, 22.766], [10.23, 2.234, 20.812], [9.094, 6.802, 17.228], [7.836, 7.477, 22.822], [1.145, 7.477, 21.294], [8.98, 9.227, 22.397], [2.585, 7.476, 22.82], [10.229, 9.236, 20.81], [10.229, 5.736, 20.811], [2.43, 7.367, 17.809], [3.628, 9.159, 17.51], [8.86, 4.186, 18.767], [0.01, 6.822, 15.603], [2.257, 5.726, 21.008], [9.83, 2.697, 15.326], [6.395, 7.477, 21.296], [0.866, 0.839, 19.027], [6.394, 0.476, 21.296], [3.076, 1.848, 17.857], [7.508, 5.726, 21.01], [10.276, 7.482, 22.767], [6.254, 5.372, 16.924], [3.73, 2.226, 22.398], [4.98, 2.233, 20.814], [5.025, 3.981, 22.769], [5.026, 0.479, 22.768], [4.979, 5.736, 20.812], [3.546, 6.214, 11.125], [4.345, 1.246, 13.745], [6.42, 4.866, 12.355], [9.568, 0.729, 15.902], [4.98, 5.063, 12.932], [7.102, 7.374, 16.262], [8.364, 1.852, 17.772], [0.925, 1.287, 10.881], [1.853, 7.812, 15.93], [1.83, 0.905, 17.825], [0.454, 3.193, 13.82], [4.717, 2.286, 15.635], [4.633, 5.403, 15.116], [0.169, 10.202, 15.948], [3.509, 5.773, 17.17], [5.327, 2.435, 14.106], [0.635, 5.77, 14.074]]}, "structure_after_r2SCAN": {"cell_angstrom": [10.5, 10.5, 28.0], "elements": "O Si O Si O O O Si Si Si Si O O O O O O O Si O O O O O O O O Si Si O O O Si Si Si Si O O O O O Si O Si Si O O Si O O O Si Si Si O O Si O O O O O O O O O O Si Si O O Si O O O Hf Hf O O O O Hf Hf O O Hf O O O Hf Hf O Hf O O O O O O Hf Hf Hf O Hf Hf O O O O O O O O O Hf Hf Hf O O O O Hf Hf O O O Hf O O Hf O Hf Hf O Hf O O O O Hf O O O O O Be Be O O In O Be O Be O Be In Be O O O", "tags": "00011100100010000111001100100010110000110000111000011111110011111011111012211122112222122111112111222211121111111112222122222211112121212212222211111111111111111", "positions_angstrom": [[5.39, 8.342, 5.809], [2.246, 3.444, 5.893], [2.34, 6.485, 7.877], [3.772, 7.764, 10.975], [8.995, 5.332, 10.545], [1.996, 9.844, 14.069], [1.194, 2.421, 5.175], [0.856, 8.887, 6.391], [7.86, 4.331, 10.005], [4.861, 2.137, 6.507], [2.404, 6.354, 6.248], [0.125, 1.775, 7.5], [9.792, 9.204, 10.178], [1.341, 10.381, 5.954], [5.27, 7.155, 8.125], [6.27, 3.005, 6.519], [5.158, 4.375, 8.368], [3.944, 3.647, 10.564], [2.665, 9.987, 12.588], [8.002, 9.454, 14.589], [3.773, 2.955, 5.6], [7.704, 4.504, 8.403], [9.812, 8.887, 12.728], [2.862, 4.235, 12.904], [3.962, 6.274, 5.879], [1.108, 8.76, 7.989], [2.59, 8.115, 9.952], [6.443, 4.4, 7.372], [5.823, 9.786, 6.423], [7.312, 9.922, 5.834], [7.563, 0.109, 10.262], [1.628, 7.661, 5.653], [9.225, 8.507, 14.181], [3.977, 4.701, 11.812], [0.986, 2.712, 8.48], [5.941, 8.342, 8.98], [6.418, 5.698, 6.38], [5.719, 9.681, 8.051], [1.46, 10.136, 11.484], [1.966, -0.417, 16.488], [4.353, 1.982, 8.059], [0.433, 1.247, 5.997], [5.031, 0.62, 5.949], [8.786, 10.09, 6.386], [10.278, 9.889, 11.557], [5.179, 8.338, 10.411], [3.439, 8.557, 12.373], [1.553, 7.498, 8.89], [9.752, 8.802, 6.124], [9.444, 0.815, 5.535], [1.853, 4.984, 5.558], [1.256, 4.347, 12.968], [10.53, 5.134, 10.157], [7.277, 1.633, 10.667], [10.021, 0.967, 11.555], [3.71, 0.688, 12.559], [7.167, 2.436, 13.587], [5.886, 2.114, 10.013], [0.121, 3.906, 9.128], [8.699, 10.322, 8.002], [7.541, 8.224, 9.212], [6.583, 4.716, 10.886], [8.848, 6.951, 14.552], [0.471, 6.59, 9.632], [1.548, 1.879, 9.734], [2.088, 3.343, 7.492], [0.836, 4.718, 11.478], [8.426, 9.578, 9.388], [4.777, 3.038, 9.272], [8.327, 2.78, 10.245], [7.222, 1.525, 12.278], [5.295, 6.881, 6.523], [6.205, 0.105, 19.046], [8.295, 0.097, 22.697], [7.966, 8.847, 20.883], [5.421, 5.319, 18.574], [8.009, 0.211, 16.135], [1.405, 6.946, 19.014], [10.735, 0.102, 22.646], [5.438, 8.853, 20.687], [5.552, 7.05, 15.405], [2.811, 3.54, 17.321], [1.604, 3.597, 21.172], [3.044, 3.596, 22.699], [5.485, 7.101, 22.645], [9.44, 5.347, 22.272], [10.525, 8.542, 15.206], [8.294, 3.597, 22.701], [2.717, 1.847, 20.884], [10.602, 2.005, 18.593], [5.717, 8.673, 18.55], [9.312, 3.949, 15.941], [7.916, 3.381, 17.252], [4.345, 7.026, 18.987], [3.045, 0.096, 22.698], [6.348, 1.811, 16.765], [7.194, 9.038, 17.091], [8.138, 1.851, 14.782], [7.967, 1.848, 20.885], [4.189, 5.346, 22.273], [4.19, 8.845, 22.272], [6.854, 3.598, 21.174], [1.375, 5.286, 16.98], [10.567, 5.4, 18.556], [3.442, 9.23, 15.474], [2.717, 8.847, 20.884], [4.172, 3.658, 18.82], [6.807, 6.975, 18.93], [4.537, 0.38, 15.139], [1.387, 3.628, 19.023], [7.501, 3.98, 13.398], [6.664, 3.502, 18.986], [1.076, 2.414, 16.758], [4.175, 3.232, 15.823], [5.273, 1.871, 18.612], [1.603, 0.097, 21.173], [9.44, 1.847, 22.274], [10.735, 3.602, 22.642], [10.689, 1.854, 20.688], [9.483, 6.462, 17.204], [8.295, 7.097, 22.698], [1.604, 7.097, 21.17], [9.44, 8.847, 22.273], [3.044, 7.095, 22.696], [10.688, 8.856, 20.687], [10.688, 5.356, 20.687], [2.858, 7.038, 17.666], [4.067, 8.85, 17.36], [9.32, 3.782, 18.65], [0.342, 6.518, 15.558], [2.717, 5.346, 20.884], [10.245, 2.404, 15.171], [6.854, 7.097, 21.172], [1.33, 0.456, 18.916], [6.854, 0.096, 21.172], [3.504, 1.455, 17.774], [7.967, 5.346, 20.886], [10.736, 7.102, 22.643], [6.659, 4.98, 16.811], [4.19, 1.846, 22.274], [5.439, 1.853, 20.69], [5.484, 3.601, 22.645], [5.485, 0.098, 22.644], [5.438, 5.356, 20.689], [3.737, 6.184, 11.231], [4.617, 1.035, 13.696], [6.609, 4.688, 12.382], [10.07, 0.414, 15.511], [5.182, 4.905, 12.944], [7.492, 7.02, 16.253], [8.895, 1.481, 17.546], [0.879, 1.256, 10.873], [2.286, 7.454, 15.758], [2.301, 0.443, 17.715], [0.685, 2.947, 13.556], [5.114, 1.921, 15.6], [5.034, 5.074, 15.1], [0.812, 9.933, 15.382], [3.902, 5.405, 17.09], [5.636, 2.178, 14.083], [0.837, 5.514, 13.997]]}, "run_times": ["melt and quench of 2 cells with the learned potential PET-MAD, 64 runs (161 atoms): 4,097 to 6,039 s each on 4 vCPUs (AMD EPYC).", "r²SCAN relaxation, 128 runs (161 atoms): 120 to 942 s each on 16 vCPUs (AMD EPYC, Intel Xeon).", "HSE06 single point, 4 runs (161 atoms): 430 to 622 s each on 16 vCPUs (AMD EPYC)."]}